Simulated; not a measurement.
{"formula": "Fe2MnGa", "space_group": "I4/mmm", "property": "relaxed structure and formation energy", "method": {"name": "r²SCAN", "program": "dft", "known_error": "On magnetic metals in our tests, it missed measured formation enthalpies by 0.08 eV per atom and volumes by 2% on average. Its competing phases and elements may have used any of our builds. Put on one zero, their energies agreed within 0.13 meV per atom in nine of ten, but about one magnetic run in fifty ended in another state."}, "notes": ["A learned potential took the relaxation's first steps, and DFT finished it. No distortion of lower symmetry was looked for, except any that an order of spins or orbitals brings, so the crystal may be unstable against one.", "The hull is built from a list of measured and predicted phases of these elements, in the same method. Most of those were relaxed by a learned potential and then loosely by DFT, which in a few left the potential's cell as it was.", "In our tests the cohesive energies of 22 transition metals missed by 0.4 eV per atom on average, and a compound carries its elements' errors in proportion.", "The states at the Fermi level are averaged over about 0.1 eV.", "The relaxed crystal is itself among the listed phases, one from the Materials Project.", "r²SCAN puts the magnetic metals Cr, Fe and Co too low in energy beside many of their compounds, so one that has been made can seem unstable, most of all where that element is among its competing phases. In our tests, the formation energies of CoSb, Co₂P, Zr₂Co, HfCo₂, FeGe, FeSi and Cr₃Si lay about 0.1 to 0.2 eV per atom above measured ones, but those of Pt's alloys with Cr or Fe (CrPt₃, FePt, FePt₃ and Fe₃Pt) lay about as far below.", "A non-collinear magnetic order, of which none was calculated, may be lower.", "r²SCAN can give a metal moments that are too large, or that the real one lacks, and can choose the wrong order."], "caution": "Some of these results are doubtful; see the notes after them.", "structure": {"cell": {"a": 3.638, "c": 7.932}, "sites": [["Fe", "4d", 0, 0.5, 0.25], ["Mn", "2a", 0, 0, 0], ["Ga", "2b", 0, 0, 0.5]], "relaxed_in": "r²SCAN", "before_relaxation": {"source": "a calculated one from the Materials Project", "space_group": "I4/mmm", "cell": {"a": 3.681, "c": 6.957}, "sites": [["Fe", "4d", 0, 0.5, 0.25], ["Mn", "2a", 0, 0, 0], ["Ga", "2b", 0, 0, 0.5]]}}, "values": {"formation_energy_eV_per_atom": -0.054, "energy_above_hull_meV_per_atom": 88, "cohesive_energy_eV_per_atom": 3.9, "band_gap_eV": 0.0, "states_at_fermi_level_per_eV_per_atom": 0.95, "unenhanced_sommerfeld_coefficient_mJ_per_K2_per_mol_of_atoms": 2.25, "density_g_per_cm3": 7.48, "volume_Å3_per_atom": 13.12, "magnetic_order": "ferromagnetic", "kind_of_order_is_decided_in_this_method": false, "net_moment_μB_per_formula_unit": 9.03, "dimensions_of_bonding": 3, "is_polar": false, "nearest_neighbours_Å": {"Fe–Fe": 2.57, "Mn–Ga": 2.57}, "neighbours": {"Fe": "4 Fe at 2.57 Å, 4 Mn at 2.69 Å and 4 Ga at 2.69 Å [cuboctahedron]", "Mn": "4 Ga at 2.57 Å and 8 Fe at 2.69 Å [cuboctahedron]", "Ga": "4 Mn at 2.57 Å and 8 Fe at 2.69 Å [cuboctahedron]"}, "shortest_distances_of_other_pairs_Å": {"Mn–Mn": 3.64, "Ga–Ga": 3.64}, "lowest_mixture_of_other_formulas": [{"formula": "Fe3Ga", "space_group": "Pm-3m", "share_of_atoms": 0.667, "formation_energy_eV_per_atom": -0.126, "structure_is_from": "the Materials Project"}, {"formula": "Mn3Ga", "space_group": "I4/mmm", "share_of_atoms": 0.333, "formation_energy_eV_per_atom": -0.172, "structure_is_from": "the Materials Project"}], "energy_above_that_mixture_meV_per_atom": 88}, "notes_on_the_results": {"notes": ["The formation energy is relative to ferromagnetic bcc Fe, antiferromagnetic δ-Mn (lower in r²SCAN than its usual form) and α-Ga.", "No other structure of this formula was found to lie lower.", "The magnetic order is undecided, since the lowest states are too close to rank with confidence."]}, "run_times": {"relaxation_and_ground_state": ["The learned potential PET-OMat, first guess at the structure, which DFT may not use (4 atoms): 9 s on 4 vCPUs (AMD EPYC).", "r²SCAN single point, 15 runs (spin-polarised): from 3 s (4 atoms, 200 k-points) to 42 s (8 atoms, 968 k-points) on 4 vCPUs, summing to 2.9 min.", "r²SCAN single point, 5 runs (8 atoms, spin-polarised): from 4 s (512 k-points, light settings) to 9 s (1,944 k-points) on 16 vCPUs (AMD EPYC), summing to 33 s.", "r²SCAN relaxation, 2 runs (4 atoms, spin-polarised): 15 s (864 k-points, 7 steps) and 30 s (800 k-points, 8 steps) on 4 vCPUs.", "r²SCAN relaxation, 5 runs (spin-polarised): from 7 s (8 atoms, 384 k-points, 6 steps) to 30 s (8 atoms, 384 k-points, 20 steps) on 16 vCPUs (AMD EPYC), summing to 81 s.", "r²SCAN single point with band energies (4 atoms, 3,888 k-points, bands at 336 k-points, spin-polarised): 15 s on 16 vCPUs (AMD EPYC).", "Together these used 49 vCPU-minutes."]}}